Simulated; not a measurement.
{"formula": "C5H5NO4S", "space_group": "P2_12_12_1", "property": "spin–orbit splittings at the band edges", "method": {"name": "r²SCAN with spin–orbit coupling", "program": "dft", "known_error": "In our tests on 11 semiconductors with no atom heavier than tellurium, r²SCAN's split-off energies were typically 5% under the measured ones (in Carrier and Wei, arXiv:cond-mat/0403409), while its gaps are usually too narrow, and its spin splittings have had only one test against measurement (Sakano et al., arXiv:1205.3005)."}, "notes": ["The bands, and so the gap, were made self-consistent with spin–orbit coupling, with no atom moved.", "Coordinates of k are in the reciprocal axes of the conventional cell.", "The remaining notes are on the crystal's structure and ground state.", "In a crystal of molecules, the gap in r²SCAN+rVV10 was typically 35 to 45% narrower than by G₀W₀ in our tests."], "structure": {"cell": {"a": 6.674, "b": 8.513, "c": 10.611}, "sites": [["C", "4a", 0.0003, 0.0918, 0.3869], ["C", "4a", 0.047, 0.6506, 0.2338], ["C", "4a", 0.1547, 0.5766, 0.0245], ["C", "4a", 0.1537, 0.3867, 0.5592], ["C", "4a", 0.2416, 0.6889, 0.2618], ["H", "4a", -0.0299, 0.2997, 0.7011], ["H", "4a", 0.0277, 0.3997, 0.4962], ["H", "4a", 0.1235, 0.5339, 0.9306], ["H", "4a", 0.2037, 0.014, 0.5008], ["H", "4a", 0.2127, 0.2636, 0.8522], ["O", "4a", 0.0471, 0.2405, 0.0419], ["O", "4a", 0.1873, 0.056, 0.4121], ["O", "4a", 0.2213, 0.7031, 0.7166], ["O", "4a", 0.2442, 0.0303, 0.1375], ["N", "4a", 0.1139, 0.332, 0.6755], ["S", "4a", 0.146, 0.1844, 0.1546]], "relaxed_in": "r²SCAN+rVV10", "starting_structure": "a measured one from the Crystallography Open Database"}, "values": {"r²SCAN_gap_without_the_coupling_eV": 4.2, "r²SCAN_gap_with_the_coupling_eV": 4.2, "valence_top_at": "near k = (0, 0.17, 0)", "conduction_bottom_at": "Γ", "valence_spin_splitting_meV": 0, "conduction_spin_splitting_meV": 0, "conduction_spin_splitting_coefficient_α_eV_Å": "under 0.05"}, "ground_state": {"method": "r²SCAN+rVV10", "program": "dft", "energy_above_hull_meV_per_atom": 194, "magnetic_order": "none"}, "notes_on_the_results": {"notes": ["Without the coupling, neither edge is a threefold level that lies clear of the other bands, so no split-off energy is given.", "Spins at the valence edge: the band's two branches lie within 1 meV of each other. The edge lies 0.123 Å⁻¹ from Γ, where time reversal makes them meet, and 6.5 meV higher than the band there. That is more than the splitting, so the edge has been moved by something else, and no linear coefficient describes it.", "Spins at the conduction edge: the band's two branches lie within 1 meV of each other. Near Γ they have no splitting that is linear in k, or one with a coefficient under 0.05 eV Å.", "The remaining notes are on the crystal's structure and ground state.", "Its volume ends 5% smaller than in the measured structure from which it began. The calculation leaves out thermal and zero-point expansion."]}, "run_times": {"this_property": ["r²SCAN single point, 2 runs (64 atoms): 19 s (24 k-points) and 44 s (72 k-points) on 16 vCPUs (Intel Xeon).", "r²SCAN single point with band energies, 2 runs (64 atoms, 24 k-points): 20 s (bands at 54 k-points) and 38 s (bands at 19 k-points) on 16 vCPUs.", "r²SCAN+SOC single point with band energies (64 atoms, 24 k-points, with a search for the band edges over many further k-points): 4.7 min on 16 vCPUs (Intel Xeon).", "Together these used 1.8 vCPU-hours."]}}